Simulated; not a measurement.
{"formula": "CrSnAsO6", "space_group": "P4_2nm", "property": "band gap and magnetic moments under pressure", "method": {"name": "r²SCAN+U (U = 1 eV on Cr), from cells of slightly less and more volume with the shape and atoms relaxed, at 0 K", "program": "dft", "known_error": "In our tests of r²SCAN on nine mostly stiff crystals without moments, the gap's dE/d ln V was on average 1.0 eV from the measured one and its dE/dP 7 meV per GPa, though a soft crystal's error per GPa can be many times that, and those tests say nothing of a magnet's slopes."}, "notes": ["The slopes leave out spin–orbit coupling, which can change them.", "The remaining notes are on the crystal's structure and ground state.", "In our tests on oxides, the gap in r²SCAN with a U missed measured ones by 0.5 eV on average, and was about as often too wide as too narrow.", "r²SCAN+U can choose the wrong magnetic order, or give one to a crystal that really has none."], "structure": {"cell": {"a": 4.548, "c": 8.997}, "sites": [["Cr", "2a", 0, 0, 0], ["Sn", "2a", 0, 0, 0.3315], ["As", "2a", 0, 0, 0.6657], ["O", "4c", 0.1824, 0.1824, 0.8229], ["O", "4c", 0.1912, 0.1912, 0.5134], ["O", "4c", 0.2111, 0.2111, 0.1623]], "relaxed_in": "r²SCAN+U (U = 1 eV on Cr)", "starting_structure": "a calculated one from the Alexandria database"}, "values": {"gap_slope_with_pressure_meV_per_GPa": 32.3, "gap_slope_with_log_volume_eV": -7.24, "least_direct_gap_slope_with_log_volume_eV": -7.56, "log_moment_slope_with_log_volume": 0.15, "hydrostatic_bulk_modulus_GPa": 224}, "ground_state": {"method": "r²SCAN+U", "program": "dft", "energy_above_hull_meV_per_atom": 28, "band_gap_eV": 2.26, "band_gap_with_spin_orbit_eV": 2.26, "magnetic_order": "antiferromagnetic"}, "notes_on_the_results": {"notes": ["With 2% less and more volume (steps of 0.02 in ln V), and the shape and atoms relaxed, in the same magnetic order, the pressure changes by +4.71 and −4.25 GPa, which is a bulk modulus of 224 GPa. Each 1% of volume changes a by 0.39% and c by 0.21%.", "The r²SCAN+U gap changes by +147 meV when squeezed and by −142 meV when stretched, so dE/d ln V is −7.24 eV and dE/dP is 32.3 meV per GPa.", "The least direct gap changes by +153 meV when squeezed and by −150 meV when stretched, so its dE/d ln V is −7.56 eV and its dE/dP is 33.7 meV per GPa.", "The integral of the spin density's size, which is 0.35 μB per atom, changes by −0.29% when squeezed and by +0.30% when stretched, so d ln m/d ln V is 0.15."]}, "run_times": {"this_property": ["r²SCAN+U relaxation in a fixed cell, 7 runs (36 atoms, 108 k-points, spin-polarised): from 91 s (3 steps) to 2.3 min (4 steps) on 16 vCPUs (AMD EPYC), summing to 13 min.", "r²SCAN+U single point with band energies, 3 runs (36 atoms, 108 k-points, bands at 47 k-points, spin-polarised): 81 s to 1.7 min each on 16 vCPUs (AMD EPYC), summing to 4.5 min.", "Together these used 4.7 vCPU-hours."]}}